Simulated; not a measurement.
{"formula": "CsH", "space_group": "Fm-3m", "property": "the elastic constants, and the bulk, shear and Young's moduli", "method": {"name": "small strains, starting from the crystal as relaxed in PBEsol", "program": "our DFT code", "run_in": "PBEsol", "as_run": ["Our DFT code strained the relaxed crystal, in PBEsol."], "in_general": "The cell is strained slightly along each independent direction, its atoms are relaxed, and the elastic constants are read from the stresses, in the ground state's own method and magnetic order. The moduli are Hill's means for a dense polycrystal at 0 K. They say how a perfect crystal gives at first, and nothing of when it yields or breaks. Our DFT code, VASP or ABINIT gives the forces and stresses, and our own scripts fit the constants to them. Outside our DFT code they also relax the atoms, and they correct VASP's stress for its cutoff."}, "notes": ["Our DFT code strained the relaxed crystal, in PBEsol."], "values": {"bulk_modulus_in_GPa": 10, "shear_modulus_in_GPa": 8, "Young's_modulus_in_GPa": 18}, "structure": {"cell": {"a": 6.248}, "sites": [["Cs", "4a", 0, 0, 0], ["H", "4b", 0.5, 0.5, 0.5]], "relaxed_in": "PBEsol", "starting_structure": "a measured one from the Crystallography Open Database"}, "notes_on_the_results": {"notes": ["Elastic constants in GPa (atoms relaxed under strains of about 1%): C₁₁ = 26.5, C₁₂ = 2.0, C₄₄ = 5.4.", "A polycrystal, by Hill's mean: bulk modulus 10.2 GPa, shear modulus 7.5 GPa, Young's modulus 18.1 GPa, Poisson's ratio 0.20."]}, "run_times": {"this_calculation": ["Our DFT code, PBEsol relaxation in a fixed cell for the elastic constants, 2 runs (2 atoms, 7×7×7 k-mesh, 1 step): 1 to 2 s each on 4 vCPUs (AMD EPYC)."]}}